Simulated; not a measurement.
{"formula": "PtAg", "space_group": "P-6m2", "property": "optical response and colour of a metal", "method": {"name": "r²SCAN", "program": "dft", "known_error": "In our tests on 21 metals, its reflectance near 633 nm missed the measured one by 4 percentage points in the median, but by 19 to 28 in copper, TiN and AuAl₂, and in an earlier test by 38 in VN."}, "notes": ["The spectrum is that of independent particles, without local fields or spin–orbit coupling. The free electrons' damping isn't calculated, but taken as 0.1 eV. The transitions between bands are smeared by 0.1 eV, and their lifetimes, which would smooth peaks and dips, are left out.", "A reflectance is a flat surface's at normal incidence, and the colour is that of its mirror reflection in daylight. They and ε are means over polarisations. The film is free-standing and has that mean ε, and the sunlight is AM1.5G. The sphere is far smaller than the wavelength, and a value for a range is a mean over photon energy.", "r²SCAN puts the filled d bands of Ag too high, so any transitions from them begin too low, in a true metal by some tenths of an eV.", "The lowest plasmon is taken as the first energy at which ε₁ rises through zero with an ε₂ under 2, or under 5 if that zero is sharp. The strongest peak of energy loss can lie far higher. Over 8 eV ε₁ often grazes zero, so the plasmon can be many eV wide, and another zero could have counted. Its energy hasn't been tested against measurement."], "values": {"unscreened_plasma_energy_of_free_electrons_eV": 7.21, "least_unscreened_plasma_energy_over_polarisations_eV": 5.69, "polarisation_of_plasmon_and_onset": "across c", "lowest_plasmon_eV": 22.59, "interband_onset_eV": null, "reflectance_percent": {"450 nm": 50, "550 nm": 57, "633 nm": 63, "650 nm": 65}, "permittivity_at_633_nm": {"ε1": -6.9, "ε2": 14}, "interband_ε2": {"0.5 eV": 22, "0.75 eV": 21, "1 eV": 18, "1.25 eV": 19, "1.5 eV": 18, "2 eV": 13, "3 eV": 11, "5 eV": 5.6}, "plasmonic_quality_−ε1/ε2_at_633_nm": 0.48, "colour_CIELAB": {"L*": 81, "a*": 2, "b*": 7, "C*": 7}, "sunlight_absorbed_by_an_opaque_piece_percent": 33, "daylight_through_a_10_nm_film_percent": 30, "width_of_hyperbolic_range_eV": 0.0, "absorption_of_a_small_sphere_in_water_um2_per_um3": {"400 to 700 nm": 21, "700 to 1350 nm": 4.1}, "mean_interband_ε2_from_800_to_2500_nm": 19}, "structure": {"cell": {"a": 2.783, "c": 4.788}, "sites": [["Pt", "1a", 0, 0, 0], ["Ag", "1d", "1/3", "2/3", 0.5]], "relaxed_in": "r²SCAN", "starting_structure": "a calculated one from the Materials Project"}, "ground_state": {"method": "r²SCAN", "program": "dft", "energy_above_hull_meV_per_atom": 11, "magnetic_order": "none"}, "notes_on_the_results": {"notes": ["The free electrons' plasma energy is 7.21 eV (7.9 across c and 5.7 along c). The plasmon is given for light polarised across c, where the crystal conducts best. That polarisation's ε₁ first rises through zero at 6.63 eV, but with an ε₂ of 4.1 that is too damped to count as a plasmon. With such a loss a zero counts only if its width is under a fifth of its energy, and this one's width is more than that energy. The lowest zero that is sharp, or has little loss, is the plasmon at 22.59 eV.", "Up to 8 eV, the mean ε₂ of the transitions between bands has a local peak of 22 at 0.6 eV. For light polarised across c, the ε₂ of the transitions between bands is already over 1 at 0.3 eV, the lowest energy that is looked at, so no onset is given. A clear window, in which it stays under 1 just above the plasmon, is looked for only where the plasmon lies under 5 eV.", "At 633 nm, by axis, ε is −10 + 11i across c and −0.39 + 21i along c. Depending on the polarisation, it reflects 68% across c and 55% along c, a contrast of 13 points.", "The absorption of a small sphere of it in water has no strong, clear peak between 0.5 and 5 eV, but rises to 87 μm² per μm³ by 5 eV. The sphere's plasmon needs ε₁ near −3.5 and a small ε₂.", "From 1.01 eV to 1.43 eV, ε₁ is negative for one polarisation and positive for another, and that is the widest of several such stretches. But to count as hyperbolic it has to be larger in size than ε₂ in both, and no such range is 0.05 eV wide. Within that stretch it comes nearest at 1.16 eV, where ε is −39 + 20i across c and 8.3 + 24i along c.", "The remaining notes are on the crystal's structure and ground state.", "The crystal lies 11 meV per atom above another structure of this formula, one from the Materials Project in space group R-3m."]}, "run_times": {"this_property": ["r²SCAN single point with independent-particle optics (2 atoms, 2,304 k-points, 36 bands, k·p interpolation between the k-points): 23 s on 4 vCPUs (AMD EPYC)."]}}